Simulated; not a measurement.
{"formula": "Hg2ZnO3", "space_group": "Cmc2_1", "property": "relaxed structure and formation energy", "method": {"name": "r²SCAN", "program": "dft", "known_error": "On oxides and halides in our tests, it missed measured formation enthalpies by 0.07 eV per atom and volumes by 1% on average. Its competing phases and elements may have used one too. Put on one zero, their energies agreed within 0.13 meV per atom in nine of ten, but about one magnetic run in fifty ended in another state."}, "notes": ["The values with spin–orbit coupling rest on a further run, with no atom moved. All the others leave it out.", "The hull is built from a list of measured and predicted phases of these elements, in the same method. Most of those were relaxed by a learned potential and then loosely by DFT, which in a few left the potential's cell as it was.", "A label such as O1 counts that element's sites, in the structure's order.", "The formation energy is relative to solid Hg, hcp Zn and O₂ molecules.", "Our list of phases has no other structure of this formula, so none was compared."], "caution": "Some of these results are doubtful; see the notes after them.", "structure": {"cell": {"a": 10.633, "b": 6.261, "c": 5.542}, "sites": [["Hg", "8b", 0.161, 0.1674, 0], ["Zn", "4a", 0, 0.3431, 0.484], ["O", "4a", 0, 0.3736, 0.1298], ["O", "8b", 0.1503, 0.1827, 0.5757]], "relaxed_in": "r²SCAN", "before_relaxation": {"source": "a calculated one from the Alexandria database", "space_group": "Cmc2_1", "cell": {"a": 10.831, "b": 6.316, "c": 5.697}, "sites": [["Hg", "8b", 0.1614, 0.1689, 0], ["Zn", "4a", 0, 0.3433, 0.488], ["O", "4a", 0, 0.3717, 0.1376], ["O", "8b", 0.1501, 0.1839, 0.5853]]}}, "values": {"formation_energy_eV_per_atom": -0.699, "energy_above_hull_meV_per_atom": 115, "cohesive_energy_eV_per_atom": 2.52, "band_gap_eV": 0.0, "states_at_fermi_level_per_eV_per_atom": 0.02, "unenhanced_sommerfeld_coefficient_mJ_per_K2_per_mol_of_atoms": 0.05, "density_g_per_cm3": 9.26, "volume_Å3_per_atom": 15.37, "magnetic_order": "none", "formation_energy_with_spin_orbit_eV_per_atom": -0.696, "band_gap_with_spin_orbit_eV": 0.0, "states_at_fermi_level_with_spin_orbit_per_eV_per_atom": 0.018, "dimensions_of_bonding": 3, "is_polar": true, "nearest_neighbours_Å": {"Zn–O": 1.95, "Hg–O": 2.23}, "neighbours": {"Hg": "4 O at 2.23 to 2.36 Å [HgO₄ tetrahedron, angles 102 to 118°]", "Zn": "4 O (3 at 1.95 and 1 at 1.97 Å) [ZnO₄ tetrahedron]", "O1": "2 Zn at 1.95 and 1.97 Å (120° apart) and 2 Hg at 2.26 Å", "O2": "1 Zn at 1.95 Å and 3 Hg (1 at 2.23, 1 at 2.25 and 1 at 2.36 Å)"}, "shortest_distances_of_other_pairs_Å": {"Hg–Zn": 3.37, "Zn–Zn": 3.4, "Hg–Hg": 3.42}, "lowest_mixture_of_other_formulas": [{"formula": "HgO", "space_group": "Pnma", "share_of_atoms": 0.667, "formation_energy_eV_per_atom": -0.403, "structure_is_from": "the Materials Project"}, {"formula": "ZnO", "space_group": "P6_3mc", "share_of_atoms": 0.333, "formation_energy_eV_per_atom": -1.636, "structure_is_from": "the Materials Project"}], "energy_above_that_mixture_meV_per_atom": 115}, "notes_on_the_results": {"notes": ["A learned potential took the relaxation's first steps, and DFT finished it. Its relaxation looked for no distortion of lower symmetry, except any that an order of spins or orbitals brings. A separate calculation of its harmonic phonons, in the same method, gave an imaginary mode. That may mean that the crystal would distort at 0 K, but in a metal or a magnet it can also be only an error of that calculation. These values are for the structure as given.", "The states at the Fermi level are averaged over about 0.1 eV. Its bands overlap so little that this average may be what gives it most of them, so they and the Sommerfeld coefficient are only rough.", "Through its 4 O, Hg shares corners with 7 Hg (Hg–O–Hg 98 to 109°) and 5 Zn. Through its 4 O, Zn shares corners with 10 Hg and 2 Zn (Zn–O–Zn 120°).", "No lower state came from starting with parallel spins.", "Any gap is under 0.05 eV, as the valence and conduction bands touch or nearly do.", "With spin–orbit coupling any gap is at most 0.03 eV.", "Its bands, in r²SCAN, touch or overlap only slightly, and that functional can close a real gap."]}, "run_times": {"relaxation_and_ground_state": ["The learned potential PET-MAD, first guess at the structure, which DFT may not use (12 atoms): 12 s on 4 vCPUs (AMD EPYC).", "r²SCAN single point, 4 runs (12 atoms): from 9 s (96 k-points, light settings) to 15 s (60 k-points, spin-polarised) on 4 vCPUs, summing to 44 s.", "r²SCAN single point (12 atoms, 504 k-points): 11 s on 16 vCPUs (AMD EPYC).", "r²SCAN relaxation (12 atoms, 192 k-points, 7 steps): 56 s on 4 vCPUs (Intel Xeon Platinum 8488C).", "r²SCAN single point with band energies, 4 runs (12 atoms, 240 k-points): from 29 s (bands at 24 k-points) to 2.5 min (bands at 683 k-points) on 4 vCPUs (Intel Xeon 6975P-C), summing to 4.2 min.", "r²SCAN single point with density of states (12 atoms, 126 k-points, 1,008-point k-mesh for the density of states): 2.1 min on 4 vCPUs (Intel Xeon Platinum 8259CL).", "r²SCAN+SOC single point with density of states (12 atoms, 126 k-points, 1,008-point k-mesh for the density of states): 5.7 min on 4 vCPUs (AMD EPYC 9R45).", "r²SCAN+SOC single point with band energies, 2 runs (12 atoms, 126 k-points): 53 s (bands at 14 k-points) and 3.1 min (with a search for the band edges over many further k-points) on 4 vCPUs.", "Together these used 74 vCPU-minutes."]}}